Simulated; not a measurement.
{"formula": "CsDyZnTe3", "space_group": "Cmcm", "property": "large polarons", "method": {"name": "r²SCAN+rVV10, by Fröhlich's model and Feynman's solution of it, from the band masses, the Born charges and the vibrations at Γ, with the response to a field in r²SCAN", "program": "our DFT code", "known_error": "In our tests on six simple semiconductors and halides, the electrons' coupling lay within 20% of the value that follows from measurements in five (listed by Devreese, arXiv:cond-mat/0004497) and was half of it in CuCl (whose measured phonon we took from memory), and holes, edges of d or f bands and compounds of Pb, Bi or Po weren't tested; none of those tests used our PAW files with 4f in the core."}, "notes": ["Spin–orbit coupling is left out. Where an edge is made of the levels of Te, other than s levels, it can change that carrier's mass severalfold, and the other values change with the mass.", "With 4f held in the core, the band edges are those of the other electrons, and the real crystal may have a 4f level between them.", "Masses are in electron masses, at the polar phonons' energy from each band edge, and α is the Fröhlich coupling. The model leaves out short-range forces, which can trap a carrier whatever its α.", "Here k is in the reciprocal vectors of the cell that is given.", "The remaining notes are on the crystal's structure and ground state.", "Dy is calculated as trivalent, with its 4f electrons held in the core, so their moment and levels are left out. Its PAW file is pslibrary's, regenerated with an added f projector that was set by agreement with VASP.", "The gap in r²SCAN+rVV10 is typically 20 to 30% too narrow, by our tests.", "With spin–orbit coupling a gap in r²SCAN+rVV10 is usually too narrow, so it needn't be nearer the real one than the gap without.", "The ground state's values with spin–orbit coupling are our DFT code's without it, plus the changes that VASP finds in r²SCAN, since our DFT code can't add it with our PAW files that hold 4f electrons in the core."], "caution": "Some of these results are doubtful; see the notes after them.", "values": {"electron_frohlich_coupling": null, "electron_polaron_binding_meV": null, "electron_polaron_mass_m_e": null, "hole_frohlich_coupling": 1.6, "hole_polaron_binding_meV": 27, "hole_polaron_mass_m_e": 0.59, "mean_longitudinal_polar_phonon_meV": 17}, "structure": {"cell": {"a": 4.376, "b": 16.74, "c": 11.604}, "sites": [["Cs", "4c", 0, 0.2556, 0.25], ["Dy", "4a", 0, 0, 0], ["Zn", "4c", 0, 0.5402, 0.25], ["Te", "4c", 0, 0.9419, 0.25], ["Te", "8f", 0, 0.377, 0.557]], "relaxed_in": "r²SCAN+rVV10", "starting_structure": "a measured one from the Crystallography Open Database"}, "ground_state": {"method": "r²SCAN+rVV10", "program": "our DFT code", "energy_above_hull_meV_per_atom": 0, "magnetic_order_without_4f_moments": "none"}, "notes_on_the_results": {"notes": ["ε∞ is 6.13 and ε₀ is 11.5, and 1/ε∞ − 1/ε₀, as a mean over directions, is 0.0750. The longitudinal polar modes that screen most lie between 9 and 24 meV.", "Electrons, at the zone-boundary point k = (0, 1, 0): the conductivity mass is 0.46, and α uses ⟨√m⟩² = 0.63. Summed over the polar modes, α is 1.74, and with a mean phonon of 16 meV the length √(ħ/2mω) is 19.1 Å. The polaron is bound by 29.3 meV, and its mass is 0.74. With the band's anisotropy, the coupling is taken to add to the polaron's mass as α = 2.35 would in a round band. By direction and band, the masses run from about 0.20 to 2.0 or more, so one mass stands for them only roughly. None of these numbers for the electrons counts as a value, since in r²SCAN+rVV10 another valley at Γ, or a flat stretch of the band, lies within 0.05 eV of their edge, and the model leaves that out.", "Holes, at Γ: the conductivity mass is 0.37, and α uses ⟨√m⟩² = 0.54. Summed over the polar modes, α is 1.60, and with a mean phonon of 16 meV the length √(ħ/2mω) is 20.8 Å. The polaron is bound by 27.0 meV, and its mass is 0.59. With the band's anisotropy, the coupling is taken to add to the polaron's mass as α = 2.29 would in a round band. By direction and band, the masses run from about 0.15 to 1.7 or more, so one mass stands for them only roughly.", "The remaining notes are on the crystal's structure and ground state.", "The ground state's band edges weren't searched for again with spin–orbit coupling, so its gap with that may be too wide."]}, "run_times": {"this_property": ["Our DFT code, r²SCAN+rVV10 finite-difference Γ-point phonons with their ground state (12 atoms, 48 k-points): 6.6 min on 16 vCPUs (AMD EPYC).", "Our DFT code, r²SCAN DFPT permittivity and Born charges with their ground state (12 atoms, 48 k-points, 768-point k-mesh for the field's response in a reduced basis): 4.0 min on 16 vCPUs (AMD EPYC).", "Our DFT code, r²SCAN+rVV10 single point with band energies, 2 runs (12 atoms, 24 k-points, bands at 56 k-points): 13 to 14 s each on 16 vCPUs (AMD EPYC).", "Our DFT code, r²SCAN+rVV10 single point with band energies, 2 runs (12 atoms, 24 k-points, bands at 4 k-points): 8 s each on 4 vCPUs (AMD EPYC).", "Together these used 3.0 vCPU-hours."]}}